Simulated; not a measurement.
{"formula": "TiVO4", "space_group": "I4_1md", "property": "phonon spectrum", "method": {"name": "harmonic phonons by finite displacements in r²SCAN+U", "program": "Our DFT code for the forces and phonopy 4.13 for the dynamical matrices, with our own scripts for the force constants, their interpolation and the sums", "known_error": "In our tests of r²SCAN, 11 of 136 crystals with a measured structure had an imaginary mode, and in 7 crystals whose lowest mode was at 20i to 73i cm⁻¹, VASP's lay within 9 cm⁻¹ of it. Those tests had phonopy's usual interpolation, and not this one, which hasn't been tested against measurement. It's least sure for the softest sound waves, which it can make too stiff or too soft, above all in layers, chains or molecules."}, "notes": ["The force constants are from frozen waves at 4 distinct wavevectors, on a superlattice that is at least 10 Å across.", "The LO–TO splitting is from Born charges and ε∞ found by perturbation theory in our DFT code with PBEsol+U, on the crystal as relaxed in PBEsol+U, with a U of 2.4 eV on V, so the longitudinal modes and the highest frequency are less sure than the rest.", "The zone's boundary is listed only where a wave doubles the cell.", "A negative frequency is an imaginary one.", "Wavevectors q are in the reciprocal axes of the conventional cell.", "The remaining notes are on the crystal's structure and ground state.", "r²SCAN+U can choose the wrong magnetic order, or give one to a crystal that really has none.", "A U can give moments to a compound with one d electron that really has none, as it does the metal SrVO₃, and VO₂, whose ions really pair."], "caution": "Some of these results are doubtful; see the notes after them.", "structure": {"cell": {"a": 6.401, "c": 5.936}, "sites": [["Ti", "4a", 0, 0, 0], ["V", "4a", 0, 0, 0.4961], ["O", "8b", 0, 0.1953, 0.2466], ["O", "8b", 0, 0.2046, 0.7482]], "relaxed_in": "r²SCAN+U (U = 1.4 eV on Ti and 1 eV on V)", "starting_structure": "a calculated one from the Alexandria database"}, "values": {"has_imaginary_modes": true, "most_imaginary_frequency_cm-1": -80, "most_imaginary_at": "q = (1/2, 0, 1/2)", "highest_frequency_cm-1": 821, "optical_frequencies_at_gamma_cm-1": [-37, -37, 132, 149, 152, 173, 173, 186, 186, 276, 276, 292, 293, 386, 395, 401, 401, 428, 430, 442, 446, 446, 446, 460, 460, 490, 490, 523, 523, 575, 698, 703, 819], "frequencies_at_zone_boundary_cm-1": {"q = (1/2, 0, 1/2)": [-80, -57, 112, 154, 199, 200, 206, 221, 248, 255, 274, 288, 289, 313, 334, 344, 348, 361, 376, 379, 395, 397, 412, 429, 442, 459, 479, 497, 498, 519, 533, 570, 712, 732, 743, 780], "q = (0, 0, 1)": [-35, -35, 107, 107, 152, 152, 252, 252, 263, 263, 308, 308, 317, 317, 327, 327, 341, 341, 352, 352, 400, 400, 406, 406, 472, 472, 474, 474, 529, 529, 552, 552, 678, 678, 782, 782], "q = (1/2, 1/2, 0)": [47, 47, 109, 109, 161, 161, 196, 196, 234, 234, 288, 288, 308, 308, 322, 322, 338, 338, 395, 395, 401, 401, 459, 459, 472, 472, 477, 477, 525, 525, 562, 562, 671, 671, 813, 813]}, "dispersion_cm-1": {"(ζ, 0, 0)": {"ζ = 0": [-37, 0, 0, 0, 132, 149, 152, 158, 173, 186, 186, 276, 276, 292, 293, 368, 386, 395, 401, 428, 430, 435, 442, 446, 446, 457, 460, 479, 490, 493, 523, 575, 698, 703, 777, 819], "ζ = 1/2*": [60, 72, 104, 120, 140, 160, 201, 228, 230, 240, 259, 260, 274, 302, 306, 312, 376, 384, 385, 397, 404, 414, 425, 445, 465, 472, 474, 475, 508, 531, 541, 564, 675, 690, 789, 814], "ζ = 1": [-35, -35, 107, 107, 152, 152, 252, 252, 263, 263, 308, 308, 317, 317, 327, 327, 341, 341, 352, 352, 400, 400, 406, 406, 472, 472, 474, 474, 529, 529, 552, 552, 678, 678, 782, 782]}, "(ζ, ζ, 0)": {"ζ = 0": [-37, 0, 0, 0, 132, 149, 152, 158, 173, 186, 186, 276, 276, 292, 293, 368, 386, 395, 401, 428, 430, 435, 442, 446, 446, 457, 460, 479, 490, 493, 523, 575, 698, 703, 777, 819], "ζ = 1/4*": [75, 122, 127, 137, 154, 157, 172, 182, 184, 211, 211, 220, 232, 301, 302, 370, 371, 395, 395, 412, 421, 424, 440, 451, 462, 464, 477, 479, 501, 507, 537, 572, 684, 691, 789, 821], "ζ = 1/2": [47, 47, 109, 109, 161, 161, 196, 196, 234, 234, 288, 288, 308, 308, 322, 322, 338, 338, 395, 395, 401, 401, 459, 459, 472, 472, 477, 477, 525, 525, 562, 562, 671, 671, 813, 813]}, "(0, 0, ζ)": {"ζ = 0": [-37, -37, 0, 0, 0, 132, 149, 173, 173, 186, 186, 276, 276, 292, 293, 373, 395, 401, 401, 428, 429, 442, 446, 446, 446, 460, 460, 490, 490, 523, 523, 567, 688, 703, 704, 819], "ζ = 1/2*": [-75, -75, 114, 114, 201, 222, 222, 242, 243, 243, 269, 296, 308, 309, 318, 359, 359, 371, 371, 391, 396, 405, 405, 407, 431, 431, 483, 490, 490, 535, 535, 558, 677, 727, 738, 788], "ζ = 1": [-35, -35, 107, 107, 152, 152, 252, 252, 263, 263, 308, 308, 317, 317, 327, 327, 341, 341, 352, 352, 400, 400, 406, 406, 472, 472, 474, 474, 529, 529, 552, 552, 678, 678, 782, 782]}}, "density_of_states": {"bin_width_cm-1": 50, "percent_of_modes": [1, 3, 6, 5, 11, 9, 9, 11, 11, 11, 7, 3, 0, 3, 4, 3, 1], "percent_imaginary": 1.7}, "mean_frequency_cm-1": null, "zero_point_energy_meV_per_atom": null, "vibrational_entropy_J_per_K_mol_atoms": null, "isochoric_heat_capacity_J_per_K_mol_atoms": null}, "ground_state": {"method": "r²SCAN+U", "program": "our DFT code", "energy_above_hull_meV_per_atom": 21, "magnetic_order": "ferromagnetic", "kind_of_order_is_decided_in_this_method": false}, "notes_on_the_results": {"notes": ["For the interpolation, each force constant, apart from the dipoles' part, which is summed by Ewald's method, is shared among its pair's periodic images, with weights that fall as the seventh power of their distance, and the shares are then adjusted to meet Born and Huang's conditions of rotational invariance and zero stress. That leaves the modes at the superlattice's own wavevectors as they were calculated.", "There are imaginary modes at 3 of the 4 wavevectors that were calculated. The lowest calculated mode is 80i cm⁻¹ at q = (1/2, 0, 1/2). It has 50% of its kinetic energy on V and 48% on Ti, and moves the atoms mostly perpendicular to c. So the crystal would distort at 0 K, unless zero-point motion prevents it. Heat can make such a structure stable, which harmonic phonons can't show.", "The optical frequencies at Γ are without the shift of the longitudinal modes, which takes none above the highest.", "The sums over the modes don't count as values, since they need every mode to be real. With every imaginary mode, which is 1.7% of all, taken as a real one of the same size, the sums over the zone give a mean frequency of 376 cm⁻¹, a zero-point energy of 70.0 meV per atom, and at 298 K an entropy of 17.8 and a heat capacity of 18.7 J/(K·mol of atoms). The lowest gap in the spectrum runs from 575 to 662 cm⁻¹.", "The forces are those of its calculated ferromagnetic order at 0 K.", "The dispersion's lines are in the reciprocal axes of the conventional cell, and run from Γ up to the wave that doubles the primitive cell. A point with * is interpolated, which is least sure for the lowest branches, and can make a real mode imaginary, or an imaginary one real. At ζ = 0 the longitudinal modes have their shift for that direction.", "The remaining notes are on the crystal's structure and ground state.", "Another structure of this formula, one from Alexandria in space group C2/m, lies 16 meV per atom below the crystal.", "The magnetic order is undecided, since the lowest states are too close to rank with confidence.", "The gap depends on the order: in r²SCAN+U and on the same k-points, another state, with opposed spins and no net moment, has a gap that is 0.22 eV wider."]}, "run_times": {"this_property": ["Our DFT code, r²SCAN+U single point (12 atoms, 8×8×8 k-mesh, spin-polarised): 37 s on 4 vCPUs (AMD EPYC).", "Our DFT code, r²SCAN+U single point, 49 runs (spin-polarised): from 36 s (12 atoms, 8×8×8 k-mesh) to 2.7 min (24 atoms, 256 k-points) on 16 vCPUs, summing to 69 min.", "Our DFT code, PBEsol+U single point, 6 runs (12 atoms, spin-polarised): from 7 s (72 k-points) to 21 s (360 k-points) on 4 vCPUs (AMD EPYC), summing to 71 s.", "Our DFT code, PBEsol+U search for the lowest filling of the orbitals, 2 runs (12 atoms, 3×3×3 k-mesh, spin-polarised, light settings): 5 to 26 s each on 4 vCPUs (AMD EPYC).", "Our DFT code, PBEsol+U relaxation (12 atoms, 192 k-points, spin-polarised, 7 steps): 39 s on 4 vCPUs (AMD EPYC).", "Our DFT code, PBEsol+U single point with band energies, 2 runs (12 atoms, 7×7×7 k-mesh, spin-polarised): 14 s (bands at 9 k-points) and 35 s (bands at 96 k-points) on 4 vCPUs (AMD EPYC).", "Our DFT code, PBEsol+U DFPT permittivity and Born charges with their ground state (12 atoms, 7×7×7 k-mesh, further k-points of its own for the field's response, spin-polarised): 40 s on 16 vCPUs (AMD EPYC).", "phonopy, phonon spectrum and thermal properties from given force constants (12 atoms): 5 s on 4 vCPUs (AMD EPYC).", "phonopy, phonon spectrum and thermal properties from given force constants (12 atoms): 22 s on 1 vCPU (Intel Xeon).", "phonopy, phonon density of states from given force constants (12 atoms): 9 s on 1 vCPU (Intel Xeon).", "phonopy, phonon dispersion from given force constants (12 atoms): 1 s on 1 vCPU (Intel Xeon).", "Together these used 19 vCPU-hours."]}}